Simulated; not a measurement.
{"property": "capture of carriers at a defect's level", "host": "monoclinic HfO₂", "formula": "HfO2", "space_group": "P2_1/c", "defect": "C on a site of O next to Mg on a site of Hf", "symbol": "C_O–Mg_Hf", "level": "(-2/-3)", "lies_on": "site 1 of O's 2 kinds (4 Hf at a mean 2.20 Å in the crystal)", "method": "Every value is calculated by DFT, and not measured, in our plane-wave PAW DFT code. Each is under its method's name: the screened hybrid HSE06; DD-r²SCAN, which is r²SCAN with a share of 1/ε∞ = 0.22 of unscreened exact exchange; the middle-range hybrid HISS; or plain r²SCAN, whose gap is too narrow. The cell has 144 sites, on r²SCAN's lattice, with one mean-value k-point and smooth cutoffs centred on 510 eV (HSE06 and HISS) and 540 eV (DD-r²SCAN and r²SCAN). Each charge's start came from a search of many sites, shapes and spins in r²SCAN and HSE06, on an earlier build. HSE06 relaxed those starts. To find two states that a downhill path joins, one charge's structure is then given the other charge and relaxed. Each method relaxed both states at those spins, and followed each along the line through the minima, with closed shells kept unpolarised. Lower electronic states were searched for at both minima's structures, and not at the other points. The points take a looser SCF tolerance than the default, which moved a test's energy by under 0.2 meV. Where the carrier leaves its orbital on the defect, the difference of the two curves is extended as a straight line. Levels have Kumagai and Oba's correction (Phys. Rev. B 89, 195205), and count from that method's own band edges. The ions beyond the cell are added, as a second vibration that a point charge displaces, to the relaxation energies, Huang–Rhys factors, light, barriers and cross-sections. Cross-sections follow Alkauskas, Yan and Van de Walle (Phys. Rev. B 90, 075202), on each method's anharmonic curves. All take HSE06's electron–phonon coupling with the bands within 26 meV of the edge, uncorrected for the cell's charge, and a point charge's Sommerfeld factor at HSE06's harmonic mean mass. That analysis is by our own code. There is no spin–orbit coupling, dispersion term, vibrational entropy or narrowing of the gap by vibrations.", "lab_check": {"result": "This kind missed most of the marks that were set before it was compared with measurements. Only its levels passed. The figures are HSE06's, mostly for Si, Ge and GaN, and no gate oxide or silicon nitride was checked.", "levels": "Passed in HSE06 and DD-r²SCAN, and missed in the other two. 55 of 57 were found, and missed by 0.13 eV on average (10% of the gap), and by up to 0.67. DD-r²SCAN's missed by 0.13, HISS's by 0.18 and r²SCAN's by 0.28. Differences within a host missed by 0.14 eV, which is 90% of their mean size, though those over 0.2 eV had the right sign in 93% of pairs. The only three in oxides (Ga₂O₃ and ZnO) were all about 0.4 eV too shallow (34 to 71% of their depth). HSE06's gaps of GaN and AlN are 8% too narrow, and the other hybrids' 5 to 16% too wide. Oxides' gaps may be further off.", "relaxation_energies": "Missed. 20 were too large by 0.17 eV on average (53% of the measured mean), as an offset and not a factor, and the other hybrids' were larger still. In GaN about 0.07 eV of that comes from how the measured ones are defined. Changes within a host were good to 28%, and those over 0.1 eV had the right sign in 96% of pairs. Ten phonon energies were 37% too low, largely as they leave out the ions beyond the cell.", "light": "Missed. All 16 energies were too low, by 0.45 eV on average (17%; DD-r²SCAN's missed by 12% and HISS's by 11%) and by up to 1.3 in ZnO, though changes over 0.2 eV within a host all had the right sign. Ten widths in GaN were within 11% on average, but their order was unreliable.", "cross_sections": "Missed badly. 30 of 44 got a value. The 16 that release under three times their relaxation energy were off by a median factor of 10, and by up to 10⁵. The other 14 were off by a median factor of about 6,000, and by up to 10¹⁰ or more, nearly all too low, as were all 7 at attractive centres.", "barriers": "Missed. The cross-sections' own had a value for only 11, which missed by 0.02 eV on average, or as much as their size. Of the 16 classical barriers on the curves, 8 were under 0.1 eV, and the rest were 0.12 to 2.3 eV. So a high barrier or a small cross-section here doesn't show that the real capture is slow."}, "known_error": "A random sample, of 69 levels of 25 defects, was repeated in HSE06 in a cell about twice as large, at one k-point. In gaps over 2 eV the levels moved by 0.3% of the gap on average, the relaxation energies by 1.5% of their mean and the barriers by 5% of theirs. In narrower gaps those were 1.3%, 7% and 27%, the last mostly in a few cases. Cross-sections typically moved under twofold, but at worst by over 10⁵ (in Ge). By the later, fuller set of those repeats, about one in nine distances between the minima, and one in seven Huang–Rhys factors, moved by 10% or more. Searching 26 crossings in all coordinates changed their barriers by about 20% of their mean, and lowered 5 by over 0.1 eV. In a small cell, VASP's HSE06 repeated 172 sums of the two relaxation energies to 0.3% of their mean in the wider gaps, and to 0.5% in the narrower. In one more it ended in another electronic state, and was 55% higher. A barrier that rests on an extended curve is rough. Searching 61 defects again, with three times the random moves, found a lower state at 7 of their 183 stable charges (4%).", "definitions": "Q is the mass-weighted distance along the straight line from the higher charge's minimum (x = 0) to the lower's (x = 1). A charge's relaxation energy is its energy at the other's structure above its own minimum. Its phonon energy is from the cell's curvature along Q about that minimum, and its Huang–Rhys factor counts the phonons in its relaxation. A barrier on the curves is the least classical energy at which the two states meet, with the carrier at its band's edge. Tunnelling or a crossing off the line can make a real activation energy far lower, and a repulsive centre's field adds to it. Marcus's is (released − λ)²/4λ, for the mean relaxation energy λ, where the two are within twofold. A capture is inverted if it releases more than the final charge's relaxation energy. Light's energies are vertical ones, between the level and that band's edge. They're given where they lie in the gap and both charges keep the carrier on the defect, and don't show that it glows. A width is at half height, for a Gaussian. It takes one vibration along the line for all those in the cell, and so is narrower than they would give wherever soft and stiff ones both take part. A cross-section is for direct capture by many phonons alone, into one final structure, and is the coefficient over √(3kT/m), with the density-of-states mass. It leaves out capture through excited or hydrogen-like states, other vibrations, Auger capture and light, so a real one can be far larger. The carrier is taken to be in its band, though many oxides trap holes by themselves. A host's atom between the sites, with an empty site beside it, has sometimes just swung aside by about 1 Å, with its bonds whole. A small v is a vacancy.", "notes_with_values_in_HSE06_unless_they_name_another_method": ["In this host HSE06 traps a hole with no defect, about 0.11 eV from its band's edge. So a defect binds one only by as much as its level is deeper than that.", "Some of these results are doubtful; see the notes after them."], "band_gap_eV": {"HSE06": 5.72, "DD-r²SCAN": 6.58, "HISS": 6.58, "r²SCAN": 4.59}, "level_above_valence_band_eV": {"HSE06": 3.24, "DD-r²SCAN": 3.59, "HISS": 3.86, "r²SCAN": 2.41}, "distance_between_the_minima_u½Å": {"HSE06": 2.77, "DD-r²SCAN": 2.78, "HISS": 2.83, "r²SCAN": 2.66}, "longest_move_of_an_atom_Å": {"HSE06": 0.18, "DD-r²SCAN": 0.18, "HISS": 0.18, "r²SCAN": 0.17}, "part_of_each_relaxation_energy_from_ions_beyond_the_cell_eV": 0.28, "states": [{"charge": -2, "net_spin_μB": 0, "structure_in_HSE06": "One C lies on a 4-fold site of O, with 3 Hf at 2.16 to 2.23 Å, 7 O at 2.60 to 2.79 Å and 1 Mg at 2.75 Å. One Mg lies on a 7-fold site of Hf, with 6 O at 1.97 to 2.26 Å. Those two atoms are 2.75 Å apart.", "relaxation_energy_eV": {"HSE06": 1.11, "DD-r²SCAN": 1.14, "HISS": 1.21, "r²SCAN": 1.0}, "phonon_energy_meV": {"HSE06": 31, "DD-r²SCAN": 31, "HISS": 32, "r²SCAN": 30}, "Huang_Rhys_factor": {"HSE06": 30.0, "DD-r²SCAN": 31.0, "HISS": 33.0, "r²SCAN": 27.0}}, {"charge": -3, "net_spin_μB": 1, "structure_in_HSE06": "One C lies on a 4-fold site of O, with 3 Hf at 2.10 to 2.14 Å, 1 Mg at 2.45 Å and 3 O at 2.66 to 2.71 Å. One Mg lies on a 7-fold site of Hf, with 6 O at 2.01 to 2.37 Å and 1 C at 2.45 Å. Those two atoms are 2.45 Å apart.", "relaxation_energy_eV": {"HSE06": 1.11, "DD-r²SCAN": 1.13, "HISS": 1.18, "r²SCAN": 1.03}, "phonon_energy_meV": {"HSE06": 30, "DD-r²SCAN": 31, "HISS": 31, "r²SCAN": 30}, "Huang_Rhys_factor": {"HSE06": 31.0, "DD-r²SCAN": 31.0, "HISS": 33.0, "r²SCAN": 28.0}}], "electron_capture": {"reaction": "C_O–Mg_Hf(-2) + e⁻ → C_O–Mg_Hf(-3)", "centre": "repulsive", "energy_released_eV": {"HSE06": 2.48, "DD-r²SCAN": 2.99, "HISS": 2.71, "r²SCAN": 2.18}, "Marcus's_barrier_eV": {"HSE06": 0.43, "DD-r²SCAN": 0.76, "HISS": 0.48, "r²SCAN": 0.33}, "emitted_light_eV": {"HSE06": 1.38, "DD-r²SCAN": 1.86, "HISS": 1.53, "r²SCAN": 1.15}, "its_width_at_0_K_eV": {"HSE06": 0.51, "DD-r²SCAN": 0.52, "HISS": 0.53, "r²SCAN": 0.5}, "absorbed_light_that_frees_the_carrier_eV": {"HSE06": 3.59, "DD-r²SCAN": 4.14, "HISS": 3.92, "r²SCAN": 3.18}, "direct_multiphonon_cross_section_at_300_K_cm²": {"HSE06": 5.2e-24, "DD-r²SCAN": "under 1e-24", "HISS": "under 1e-24", "r²SCAN": 6.7e-23}, "in_HSE06": {"coupling_eV_per_u½Å": 0.023, "coupling_taken_at": "C_O–Mg_Hf(-2)", "Sommerfeld_factor_at_300_K": 0.00016, "coefficient_at_300_K_cm³_per_s": 4.9e-17, "cross_section_cm²": {"150 K": "under 1e-24", "450 K": 1.5e-22}, "its_activation_energy_near_300_K_eV": 0.21}}, "hole_capture": {"reaction": "C_O–Mg_Hf(-3) + h⁺ → C_O–Mg_Hf(-2)", "centre": "attractive", "energy_released_eV": {"HSE06": 3.24, "DD-r²SCAN": 3.59, "HISS": 3.86, "r²SCAN": 2.41}, "barrier_rests_on_an_extended_curve_in": "HSE06 and HISS", "Marcus's_barrier_eV": {"HSE06": 1.02, "DD-r²SCAN": 1.32, "HISS": 1.48, "r²SCAN": 0.48}, "emitted_light_eV": {"HSE06": 2.13, "DD-r²SCAN": 2.44, "HISS": 2.65, "r²SCAN": 1.41}, "its_width_at_0_K_eV": {"HSE06": 0.51, "DD-r²SCAN": 0.52, "HISS": 0.54, "r²SCAN": 0.49}, "absorbed_light_that_frees_the_carrier_eV": {"HSE06": 4.34, "DD-r²SCAN": 4.72, "HISS": 5.04, "r²SCAN": 3.44}, "doubts_on_the_cross_section": "An attractive centre often captures much faster through its hydrogen-like states.", "direct_multiphonon_cross_section_at_300_K_cm²": {"HSE06": 1.1e-23, "DD-r²SCAN": "under 1e-24", "HISS": "under 1e-24", "r²SCAN": 8.1e-19}, "in_HSE06": {"coupling_eV_per_u½Å": 0.012, "coupling_taken_at": "C_O–Mg_Hf(-2)", "Sommerfeld_factor_at_300_K": 45.0, "coefficient_at_300_K_cm³_per_s": 7.2e-17, "cross_section_cm²": {"150 K": "under 1e-24", "450 K": 2.4e-22}, "its_activation_energy_near_300_K_eV": 0.17}}, "agreement_between_methods": {"the_level_lies": {"in the gap's upper half": "HSE06, DD-r²SCAN, HISS and r²SCAN"}, "the_lower_barrier_on_the_curves_is": {"the electron's": "HSE06, DD-r²SCAN, HISS and r²SCAN"}, "the_electron's_capture_is": {"inverted": "HSE06, DD-r²SCAN, HISS and r²SCAN"}, "the_hole's_capture_is": {"inverted": "HSE06, DD-r²SCAN, HISS and r²SCAN"}, "range_of_λ_among_the_hybrids_as_percent_of_its_mean": 8}, "atoms_in_HSE06": {"orbital_that_takes_the_carrier": "By Löwdin's projections at x = 0.5 and one k-point, which can make like atoms differ, it has 63% on C1 (mostly p), and 1% on the half of the atoms that is furthest from the defect.", "bonds_and_near_distances_that_change_most_Å_from_-2_to_-3": ["C1–Mg1 2.752 → 2.453", "O6–Mg1 2.257 → 2.367", "Hf5–O5 2.226 → 2.127", "O4–Mg1 2.186 → 2.275", "Hf3–C1 2.231 → 2.144", "Hf4–O3 2.027 → 1.963"], "columns": "atom | place at x = 0, in Å from the defect's middle | move to x = 1, in Å | moments at x = 0 and 1, in μB | Bader charges likewise", "nearest_atoms": ["C1 | 0.74 -0.63 0.97 | -0.13 0.08 -0.10 | 0.00 0.56 | -1.15 -1.61", "Mg1 | -0.74 0.63 -0.97 | 0.02 -0.06 0.12 | 0.00 0.05 | 1.76 1.77", "O1 | -2.43 1.64 -1.13 | 0.03 0.00 0.02 | 0.00 0.00 | -1.40 -1.40", "O2 | -1.41 -0.15 -2.78 | 0.02 -0.01 0.03 | 0.00 0.00 | -1.39 -1.39", "O3 | -1.71 -0.97 -0.04 | -0.13 -0.01 -0.03 | 0.00 0.04 | -1.38 -1.39", "Hf1 | 1.15 1.04 2.27 | -0.02 -0.06 -0.05 | 0.00 0.06 | 2.63 2.61", "Hf2 | 1.56 -2.06 -0.46 | -0.03 0.05 0.06 | 0.00 0.05 | 2.67 2.65", "O4 | 0.48 2.11 -2.02 | 0.01 -0.01 0.00 | 0.00 0.00 | -1.43 -1.42", "O5 | 0.03 1.95 0.65 | -0.01 0.12 0.00 | 0.00 0.03 | -1.42 -1.42", "Hf3 | -1.06 -1.62 1.84 | 0.03 0.02 -0.06 | 0.00 0.06 | 2.66 2.62", "O6 | 0.95 -0.61 -1.81 | 0.07 -0.04 -0.08 | 0.00 0.04 | -1.42 -1.42", "O7 | 2.27 -2.67 1.53 | 0.08 -0.10 -0.02 | 0.00 0.03 | -1.34 -1.36", "O8 | 0.05 -0.60 3.53 | 0.00 0.01 0.00 | 0.00 0.02 | -1.40 -1.40", "O9 | 2.88 -0.12 2.54 | 0.02 -0.01 0.00 | 0.00 0.01 | -1.36 -1.37", "Hf4 | -3.41 -2.03 -0.35 | -0.05 -0.03 0.01 | 0.00 0.01 | 2.75 2.73", "Hf5 | -1.07 3.51 1.79 | 0.01 0.00 0.00 | 0.00 0.00 | 2.76 2.76"]}, "curves_in_HSE06": {"columns": "x | Q in u½Å | the cell's energy in eV above its own minimum, of C_O–Mg_Hf(-2) | of C_O–Mg_Hf(-3). Brackets mark a point that the curve leaves out, as one charge's electrons are changing their state there or before it, and a dash one that wasn't obtained.", "points": ["-1.71 | -4.73 | 2.599 | (5.480)", "-1.26 | -3.49 | 1.403 | 4.156", "-0.83 | -2.30 | 0.604 | 2.746", "-0.41 | -1.13 | 0.144 | 1.628", "0.00 | 0.00 | 0.000 | 0.824", "0.25 | 0.69 | 0.053 | 0.465", "0.50 | 1.38 | 0.209 | 0.207", "0.75 | 2.08 | 0.467 | 0.052", "1.00 | 2.77 | 0.822 | 0.000", "1.41 | 3.91 | 1.614 | 0.143", "1.84 | 5.09 | 2.687 | 0.607", "2.27 | 6.27 | (3.972) | 1.414", "2.70 | 7.46 | – | 2.623"]}, "host_crystal": {"primitive_cell_Å": ["5.1136 0.0000 -0.0068", "0.0000 5.1816 0.0000", "-0.8647 0.0000 5.2237"], "supercell_matrix": [[-1, 2, -1], [1, 2, 1], [2, -1, -1]], "nearest_image_Å": 12.4, "means_over_directions_in_r²SCAN": {"optical_permittivity": 4.55, "static_permittivity": 17.6, "mean_longitudinal_optical_phonon_meV": 83}, "masses_of_one_band_and_valley_in_HSE06": {"electron": {"density_of_states": 1.6, "harmonic_mean": 1.3}, "hole": {"density_of_states": 3.1, "harmonic_mean": 2.7}}}, "notes_on_the_results": {"notes_with_values_in_HSE06_unless_they_name_another_method": ["This C_O–Mg_Hf(-2) lies 0.71 eV above the lowest that was found at that charge, which lies on site 2 of O's 2 kinds (3 Hf at a mean 2.08 Å in the crystal). The level between the two charges' lowest states, which needs a change of site, is at 3.95 eV from the valence band's edge.", "At its own structure C_O–Mg_Hf(-2) has a lower electronic state than the one whose values are given: by 0.08 eV in HSE06 (net spin 0 μB), 0.20 eV in DD-r²SCAN (net spin 0 μB), 0.12 eV in HISS (net spin 0 μB) and 0.15 eV in r²SCAN (net spin 0 μB).", "At the other charge's structure C_O–Mg_Hf(-2) has a lower electronic state than the one whose values are given: by 0.32 eV in HSE06 (net spin 2 μB), 0.47 eV in DD-r²SCAN (net spin 2 μB), 0.44 eV in HISS (net spin 2 μB) and 0.32 eV in r²SCAN (net spin 2 μB).", "C_O–Mg_Hf(-3) is never the lowest charge (a negative U), by at least 0.02 eV: -2 and -4 are equal at 3.93 eV from the valence band's edge, though their lowest states and its own aren't all on one kind of site.", "In the search for starts this pair at -3 lay above its separated parts at every Fermi level, so there it isn't bound, and would last only while they can't move."]}, "run_times": ["HSE06 relaxation and search for lower electronic states in our DFT code, 4 runs (144 atoms): 30 to 257 s each on one H100.", "HSE06 in our DFT code: both charges' relaxations, the points of both curves, and the searches for lower electronic states (144 atoms): 484 s on one H100.", "HSE06 relaxation of the perfect supercell, and band edges in the primitive cell, in our DFT code (144 atoms): 19 s on one H200.", "HSE06 electron–phonon couplings with the band edges in our DFT code (144 atoms): 75 s on one H100.", "DD-r²SCAN in our DFT code: both charges' relaxations, the points of both curves, and the searches for lower electronic states (144 atoms): 641 s on one H100.", "DD-r²SCAN relaxation of the perfect supercell, and band edges in the primitive cell, in our DFT code (144 atoms): 17 s on one H200.", "HISS in our DFT code: both charges' relaxations, the points of both curves, and the searches for lower electronic states (144 atoms): 662 s on one H100.", "HISS relaxation of the perfect supercell, and band edges in the primitive cell, in our DFT code (144 atoms): 49 s on one H200.", "r²SCAN in our DFT code: both charges' relaxations, the points of both curves, and the searches for lower electronic states (144 atoms): 2,629 s on 32 vCPUs (Intel Xeon 6975P-C).", "r²SCAN relaxation of the perfect supercell, and band edges in the primitive cell, in our DFT code (144 atoms): 20 s on 32 vCPUs (AMD EPYC)."]}